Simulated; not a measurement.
{"title": "The residual resistivity of Cu (fcc) with H between the sites, 12.0 for each 100 of all its sites", "composition, at.%": {"Cu": 89.3, "H": 10.7}, "the perfect crystal": "Cu (fcc), Fm-3m (225)", "series": ["The residual resistivity of Cu (fcc) with H between the sites", "The residual resistivity of Cu (fcc) with defects, about 12 for each 100 of all the crystal's sites", "The residual resistivity of conductors with H between the sites, about 12 for each 100 of all the crystal's sites"], "method": "The Kubo–Greenwood formula, summed by our own script on the levels and velocities of plane-wave PAW DFT in VASP 6.6.1, in r²SCAN, PBEsol and LDA, all on structures that PBEsol relaxed at 400 eV on 2×2×2 k-points. Each method has one self-consistent run on each cell, on 8 other inequivalent k-points, at 400 eV, with a Gaussian smearing of 0.1 eV and the PBE PAW datasets H and Cu. The runs have no spin, and no moments were tried. A periodic cell conducts perfectly by itself, so each one's conductivity, as a mean over directions, was summed with an added scattering rate η of 0.1 to 0.5 eV (a Lorentzian's half width), and fitted to 1/(ρ + aη) + cη. The result is the cells' mean ρ, and the extrapolation is our own. The atoms are at rest, so it leaves out phonons, as well as grain boundaries, surfaces, spin–orbit coupling and localisation beyond the cell.", "structures found by": "Three supercells of different shapes each had 208 Cu sites. In each, 25 H atoms were put at random, but at least 2.1 Å apart, on images of one place. That place is the lowest that the learned potential PET-MAD found for a lone one, by relaxing it from 3 holes and points between neighbours. Each cell was shaken and relaxed on PET-MAD, and PBEsol then relaxed its atoms and its cell. The disorder is frozen in, and wasn't annealed. We didn't calculate whether the crystal would hold so much, or would hold it in this form, so a real film may instead have other defects, clusters or a second phase.", "our tests": "We compared about 680 of our results with about 3 defects for each 100 sites, in PBEsol, with the dilute limit by another method and program, which they needn't match exactly. In hosts with ample carriers, about 530 defects with no spin gave a median of 0.99 times that limit, with four fifths between 0.78 and 1.22 times, and all between 0.3 and 2.5. Another 70 weak scatterers, whose limit is under 5 µΩ·cm, gave 0.8 to 2.3 times, and 34 that were run with spin 0.2 to 1.9. In semimetals and other hosts with few carriers, 46 gave 0.1 to 3.3 times. That leaves out the cases that we call unresolved and ten whose guests lay in another place, and no larger amount was compared. The functionals share these errors, so their spread is no bound on them.", "lab check": "This method narrowly passed its lab check on crystals. r²SCAN (or PBEsol, for three with moments) was off by a factor of 1.32 on average, where our limit for passing is 1.35, against the measured residual resistivities of 21 crystals with 2 to 26% of vacancies or solutes. It gave 0.6 to 1.3 times the measured value, but 3.5 times for one nitride whose perfect crystal is unstable. It put in the right order all ten pairs that differ only in amount, and whose measured values differ by over 20%. None had interstitials or exchanged atoms, and none was of NiAl, TiN, Ru, Mo, Rh or Ir.", "results": {"r²SCAN": {"the residual resistivity, in µΩ·cm": 14.8, "the same from each cell alone, µΩ·cm": [13.7, 16.0, 14.9], "the same from η of 0.2 to 0.6 eV, µΩ·cm": 16.0, "the same for the perfect crystal, which should give zero, µΩ·cm": 0.0, "states at the Fermi level, per eV and atom": 0.24, "the perfect crystal's states there": 0.29}, "PBEsol": {"the residual resistivity, in µΩ·cm": 13.1, "the same from each cell alone, µΩ·cm": [11.8, 13.9, 13.7], "the same from η of 0.2 to 0.6 eV, µΩ·cm": 14.1, "the same for the perfect crystal, which should give zero, µΩ·cm": 0.0, "states at the Fermi level, per eV and atom": 0.26, "the perfect crystal's states there": 0.31}, "LDA": {"the residual resistivity, in µΩ·cm": 13.0, "the same from each cell alone, µΩ·cm": [11.7, 13.8, 13.6], "the same from η of 0.2 to 0.6 eV, µΩ·cm": 14.0, "the same for the perfect crystal, which should give zero, µΩ·cm": 0.0, "states at the Fermi level, per eV and atom": 0.25, "the perfect crystal's states there": 0.31}}, "the methods' range, as % of their mean": 13, "the resistivity over the number of defects for each 100 of all the sites, µΩ·cm": {"r²SCAN": 1.2, "PBEsol": 1.1, "LDA": 1.1}, "the relaxed cells, in PBEsol": {"density, g/cm³": 9.1, "the perfect crystal's density, g/cm³": 9.37, "swelling over the perfect crystal with as many sites, % by volume (unsure by 0.5 points or more)": 3.2, "a guest's mean number of host atoms within 1.25 times its distance from the second nearest": {"Cu": 6.0}, "the largest principal strain of any cell against the perfect crystal, at equal volumes, % (unsure by up to 2 points)": 0.5, "rms move of the atoms from their sites, Å": 0.04, "shortest and typical distance from an atom of the first element to the nearest of the second, Å": {"H–H": [2.52, 2.58], "H–Cu": [1.78, 1.81], "Cu–Cu": [2.45, 2.5]}}, "the first cell": {"vectors, Å": [[3.605, -8.95, 8.978], [3.606, -7.176, -10.791], [12.638, 5.383, 0.006]], "atoms, Å": [["H", 14.42, -7.15, 1.73], ["H", 3.64, -5.36, -7.2], ["H", 10.83, 1.82, 0.04], ["H", 12.62, -3.53, 3.59], ["H", 14.42, -10.74, -1.83], ["H", 9.01, -5.38, -5.42], ["H", 9.02, -5.37, -1.77], ["H", 3.66, -1.8, -3.56], ["H", 5.44, -5.4, -9.01], ["H", 10.76, -1.82, -7.16], ["H", 12.56, -5.35, 5.41], ["H", 5.42, -8.93, 1.76], ["H", 10.83, -0.02, -1.8], ["H", 16.27, -5.34, 5.42], ["H", 10.82, -1.81, 0.01], ["H", 12.64, -3.64, -7.19], ["H", 10.83, -8.97, -3.61], ["H", 7.21, -7.22, -5.41], ["H", 5.46, -10.73, 3.57], ["H", 14.48, -1.82, -7.2], ["H", 5.39, -7.2, -3.58], ["H", 14.4, -5.36, 3.57], ["H", 14.42, -7.18, 5.41], ["H", 16.24, -8.92, 1.78], ["H", 7.22, -12.53, -3.62], ["Cu", 16.27, -3.6, -9.01], ["Cu", 16.25, -5.39, -7.2], ["Cu", 16.24, -7.16, -5.39], ["Cu", 14.4, -10.72, -3.64], ["Cu", 16.23, -8.92, -3.6], ["Cu", 18.01, -7.15, -3.6], ["Cu", 14.4, -12.57, -1.81], ["Cu", 16.26, -10.74, -1.81], ["Cu", 18.04, -8.94, -1.81], ["Cu", 10.8, -5.39, -9.0], ["Cu", 12.63, -3.6, -9.03], ["Cu", 14.46, -1.81, -9.05], ["Cu", 9.03, -8.99, -7.22], ["Cu", 10.82, -7.18, -7.2], ["Cu", 12.62, -5.42, -7.2], ["Cu", 14.49, -3.64, -7.2], ["Cu", 9.04, -10.76, -5.42], ["Cu", 10.83, -8.96, -5.45], ["Cu", 12.63, -7.15, -5.41], ["Cu", 14.45, -5.39, -5.39], ["Cu", 16.25, -3.62, -5.39], ["Cu", 9.07, -12.54, -3.61], ["Cu", 10.84, -10.78, -3.62], ["Cu", 12.65, -8.93, -3.61], ["Cu", 14.43, -7.15, -3.6], ["Cu", 16.24, -5.38, -3.59], ["Cu", 9.05, -14.33, -1.84], ["Cu", 10.84, -12.54, -1.82], ["Cu", 12.59, -10.75, -1.81], ["Cu", 14.42, -8.9, -1.81], ["Cu", 16.24, -7.15, -1.81], ["Cu", 14.4, -10.74, -0.02], ["Cu", 16.25, -8.93, -0.07], ["Cu", 18.05, -7.13, -0.05], ["Cu", 5.43, -7.23, -9.01], ["Cu", 7.26, -5.39, -9.0], ["Cu", 8.99, -3.6, -9.0], ["Cu", 5.41, -9.0, -7.21], ["Cu", 7.22, -7.21, -7.23], ["Cu", 9.01, -5.38, -7.24], ["Cu", 10.78, -3.63, -7.2], ["Cu", 12.64, -1.8, -7.19], ["Cu", 14.46, 0.04, -7.21], ["Cu", 5.41, -10.76, -5.41], ["Cu", 7.23, -9.03, -5.42], ["Cu", 9.05, -7.22, -5.4], ["Cu", 10.84, -5.38, -5.39], ["Cu", 12.64, -3.61, -5.35], ["Cu", 14.47, -1.82, -5.35], ["Cu", 7.23, -10.72, -3.6], ["Cu", 9.0, -8.98, -3.59], ["Cu", 10.84, -7.14, -3.6], ["Cu", 12.63, -5.38, -3.6], ["Cu", 14.45, -3.6, -3.6], ["Cu", 7.22, -12.52, -1.79], ["Cu", 9.04, -10.75, -1.8], ["Cu", 10.82, -8.95, -1.78], ["Cu", 12.62, -7.14, -1.8], ["Cu", 14.43, -5.36, -1.81], ["Cu", 16.23, -3.58, -1.79], ["Cu", 7.19, -14.32, -0.08], ["Cu", 9.04, -12.5, -0.03], ["Cu", 10.82, -10.74, -0.02], ["Cu", 12.59, -8.94, -0.03], ["Cu", 14.41, -7.14, -0.06], ["Cu", 16.24, -5.36, -0.03], ["Cu", 12.56, -10.74, 1.78], ["Cu", 14.37, -8.95, 1.78], ["Cu", 16.28, -7.12, 1.76], ["Cu", 3.65, -7.23, -7.2], ["Cu", 5.46, -5.38, -7.17], ["Cu", 7.21, -3.57, -7.2], ["Cu", 5.38, -7.2, -5.43], ["Cu", 7.18, -5.34, -5.4], ["Cu", 9.0, -3.55, -5.38], ["Cu", 10.81, -1.8, -5.34], ["Cu", 12.66, -0.01, -5.34], ["Cu", 5.4, -9.02, -3.59], ["Cu", 7.24, -7.19, -3.56], ["Cu", 9.01, -5.37, -3.59], ["Cu", 10.83, -3.57, -3.6], ["Cu", 12.66, -1.81, -3.6], ["Cu", 14.47, 0.0, -3.59], ["Cu", 5.4, -10.74, -1.8], ["Cu", 7.23, -8.97, -1.79], ["Cu", 9.02, -7.19, -1.8], ["Cu", 10.86, -5.36, -1.8], ["Cu", 12.65, -3.58, -1.81], ["Cu", 14.45, -1.8, -1.8], ["Cu", 7.24, -10.75, -0.03], ["Cu", 9.03, -8.95, -0.02], ["Cu", 10.82, -7.15, -0.01], ["Cu", 12.62, -5.35, -0.01], ["Cu", 14.44, -3.57, -0.01], ["Cu", 7.23, -12.5, 1.76], ["Cu", 9.03, -10.74, 1.77], ["Cu", 10.81, -8.95, 1.78], ["Cu", 12.56, -7.16, 1.78], ["Cu", 14.44, -5.32, 1.74], ["Cu", 16.22, -3.54, 1.76], ["Cu", 12.57, -8.96, 3.6], ["Cu", 14.42, -7.2, 3.59], ["Cu", 16.25, -5.34, 3.56], ["Cu", 3.62, -5.36, -5.36], ["Cu", 5.43, -3.58, -5.4], ["Cu", 7.19, -1.79, -5.4], ["Cu", 3.58, -7.18, -3.59], ["Cu", 5.41, -5.34, -3.58], ["Cu", 7.19, -3.57, -3.59], ["Cu", 8.98, -1.8, -3.6], ["Cu", 10.81, -0.05, -3.63], ["Cu", 12.69, 1.75, -3.57], ["Cu", 5.41, -7.17, -1.76], ["Cu", 7.18, -5.36, -1.79], ["Cu", 9.0, -3.54, -1.8], ["Cu", 10.83, -1.83, -1.84], ["Cu", 12.7, -0.02, -1.8], ["Cu", 5.42, -8.95, -0.05], ["Cu", 7.22, -7.16, -0.01], ["Cu", 9.01, -5.36, 0.04], ["Cu", 10.83, -3.6, 0.0], ["Cu", 12.68, -1.79, 0.01], ["Cu", 14.45, 0.0, 0.01], ["Cu", 5.42, -10.77, 1.73], ["Cu", 7.27, -8.94, 1.77], ["Cu", 9.02, -7.16, 1.77], ["Cu", 10.8, -5.37, 1.77], ["Cu", 12.63, -3.56, 1.76], ["Cu", 14.46, -1.76, 1.79], ["Cu", 7.28, -10.74, 3.55], ["Cu", 9.03, -8.94, 3.57], ["Cu", 10.79, -7.16, 3.57], ["Cu", 12.56, -5.39, 3.55], ["Cu", 14.48, -3.5, 3.59], ["Cu", 12.55, -7.2, 5.39], ["Cu", 14.43, -5.3, 5.46], ["Cu", 16.26, -3.49, 5.42], ["Cu", 1.82, -3.61, -5.39], ["Cu", 3.63, -3.62, -3.57], ["Cu", 5.46, -1.78, -3.58], ["Cu", 7.18, 0.0, -3.59], ["Cu", 3.61, -5.37, -1.78], ["Cu", 5.42, -3.59, -1.77], ["Cu", 7.2, -1.8, -1.78], ["Cu", 8.95, -0.02, -1.79], ["Cu", 10.83, 1.81, -1.77], ["Cu", 12.67, 3.61, -1.74], ["Cu", 3.61, -7.15, -0.03], ["Cu", 5.42, -5.37, 0.0], ["Cu", 7.21, -3.58, 0.02], ["Cu", 8.97, -1.8, 0.02], ["Cu", 10.82, 0.0, 0.05], ["Cu", 12.69, 1.79, 0.01], ["Cu", 5.42, -7.12, 1.78], ["Cu", 7.22, -5.37, 1.8], ["Cu", 9.01, -3.58, 1.8], ["Cu", 10.81, -1.77, 1.83], ["Cu", 12.67, 0.0, 1.81], ["Cu", 5.43, -8.88, 3.61], ["Cu", 7.25, -7.15, 3.59], ["Cu", 9.02, -5.37, 3.58], ["Cu", 10.78, -3.55, 3.58], ["Cu", 12.64, -1.73, 3.6], ["Cu", 14.45, 0.01, 3.6], ["Cu", 5.43, -10.72, 5.44], ["Cu", 7.24, -8.9, 5.4], ["Cu", 9.02, -7.16, 5.39], ["Cu", 10.76, -5.37, 5.39], ["Cu", 12.61, -3.5, 5.44], ["Cu", 14.44, -1.76, 5.41], ["Cu", 10.8, -7.16, 7.21], ["Cu", 12.6, -5.35, 7.23], ["Cu", 14.44, -3.53, 7.21], ["Cu", 1.82, -3.6, -1.77], ["Cu", 3.62, -1.8, -1.75], ["Cu", 5.42, 0.0, -1.77], ["Cu", 3.62, -3.59, 0.01], ["Cu", 5.42, -1.8, 0.01], ["Cu", 7.2, -0.01, 0.02], ["Cu", 8.96, 1.79, 0.01], ["Cu", 10.83, 3.62, -0.01], ["Cu", 3.62, -5.37, 1.79], ["Cu", 5.42, -3.59, 1.8], ["Cu", 7.21, -1.8, 1.81], ["Cu", 8.99, 0.01, 1.81], ["Cu", 10.84, 1.78, 1.83], ["Cu", 3.61, -7.14, 3.59], ["Cu", 5.43, -5.38, 3.59], ["Cu", 7.23, -3.59, 3.59], ["Cu", 9.02, -1.78, 3.59], ["Cu", 10.83, 0.01, 3.6], ["Cu", 5.44, -7.15, 5.39], ["Cu", 7.23, -5.37, 5.38], ["Cu", 9.03, -3.57, 5.38], ["Cu", 10.81, -1.75, 5.4], ["Cu", 5.44, -8.92, 7.21], ["Cu", 7.23, -7.16, 7.19], ["Cu", 9.02, -5.37, 7.18], ["Cu", 1.83, -1.8, 0.0], ["Cu", 3.63, -0.01, 0.0], ["Cu", 5.4, 1.79, 0.01], ["Cu", 1.82, -3.6, 1.79], ["Cu", 3.62, -1.81, 1.79], ["Cu", 5.41, -0.02, 1.8], ["Cu", 3.61, -3.59, 3.58], ["Cu", 3.62, -5.36, 5.35], ["Cu", 3.62, -7.17, 7.2], ["Cu", 0.01, 0.0, -0.01]]}, "run_times": ["relaxations with the learned potential PET-MAD, and not DFT, 5 runs (59 to 233 atoms): 22 to 43 s each on 4 vCPUs (AMD EPYC).", "PBEsol relaxation, in VASP, 5 runs (208 to 233 atoms): 903 to 2,586 s each on 32 vCPUs (AMD EPYC, Intel Xeon).", "r²SCAN single point with optical matrix elements, in VASP, 6 runs (208 to 233 atoms): 2,275 to 5,516 s each on 32 vCPUs (AMD EPYC, Intel Xeon).", "PBEsol single point with optical matrix elements, in VASP, 6 runs (208 to 233 atoms): 2,152 to 3,675 s each on 32 vCPUs (AMD EPYC, Intel Xeon).", "LDA single point with optical matrix elements, in VASP, 6 runs (208 to 233 atoms): 2,284 to 4,166 s each on 32 vCPUs (AMD EPYC, Intel Xeon)."]}